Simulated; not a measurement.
{"formula": "LaZnSbO", "space_group": "P4/nmm", "property": "self-trapping of a carrier as a small polaron", "of": {"carrier": "hole"}, "method": {"name": "r²SCAN supercell at one k-point, searched from several distortions in PBEsol, with the carrier's self-interaction avoided by taking its energy from an orbital of the distorted, neutral cell and its forces from a run with a twentieth of it", "program": "VASP 6.6.1, with our DFT code for the permittivities", "known_error": "In 34 cases in oxides and halides, of which only three were free holes, it agreed with measurement on whether a carrier traps itself."}, "notes": ["A starting distortion around a single atom was calculated for Sb and O, and for no other element.", "The values leave out spin–orbit coupling.", "The remaining notes are on the crystal's structure and ground state.", "With spin–orbit coupling a gap in r²SCAN is usually too narrow, so it needn't be nearer the real one than the gap without."], "caution": "The crystal's structure or ground state is in some doubt; see the notes after the results.", "structure": {"origin_choice": 2, "cell": {"a": 4.228, "c": 9.602}, "sites": [["La", "2c", 0.25, 0.25, 0.3796], ["Zn", "2a", 0.75, 0.25, 0], ["Sb", "2c", 0.25, 0.25, 0.8226], ["O", "2b", 0.75, 0.25, 0.5]], "relaxed_in": "r²SCAN", "starting_structure": "a calculated one from the Materials Project"}, "values": {"trapping_energy_eV": 0.0}, "ground_state": {"method": "r²SCAN", "program": "our DFT code", "energy_above_hull_meV_per_atom": 0, "magnetic_order": "none"}, "notes_on_the_results": {"notes": ["The supercell has 48 atoms, and its images lie 9.5 Å apart. In that cell, at one mean-value k-point, away from Γ, VASP relaxed four starting distortions with PBEsol, in which none bound the hole, and then the likeliest of them with r²SCAN. In r²SCAN, at that k-point, the undistorted cell's highest filled orbital is 69% on Sb, 14% on Zn and 12% on La, counting only what lies within spheres about the atoms.", "No self-trapped hole was found. From the likeliest starting structure it spread too far to count as localised in both functionals, even when the forces that it exerts on the atoms were artificially increased. So the trapping energy is given as 0. A large polaron, wider than the cell, isn't ruled out.", "The remaining notes are on the crystal's structure and ground state.", "In r²SCAN, a gap as narrow as this crystal's is often half the real one, or less."]}, "run_times": {"this_property": ["Our DFT code, r²SCAN single point (8 atoms, 64 k-points): 8 s on 4 vCPUs (Intel Xeon).", "Our DFT code, r²SCAN DFPT permittivity and Born charges with their ground state (8 atoms, 75 k-points): 5.6 min on 4 vCPUs (Intel Xeon).", "Our DFT code, r²SCAN DFPT Γ-point phonons with their ground state (8 atoms, 75 k-points): 6.2 min on 16 vCPUs (Intel Xeon)."]}}